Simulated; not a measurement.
{"formula": "BaSrCu2O4", "space_group": "Amm2", "property": "electric field gradients and quadrupole couplings", "method": {"name": "r²SCAN+U (U = 3 eV on Cu)", "program": "dft", "known_error": "In our tests on 74 crystals, none a known magnet or with a U, 83 quadrupole couplings lay typically 10% from the measured ones, but small ones can be far off, and in four salts with nearly degenerate d orbitals Fe's Mössbauer splittings were mostly 1.6 to 3 times too large."}, "notes": ["The gradients are for atoms at rest. Vzz is the tensor's principal value of largest size. A coupling is the size of eQVzz/h, for the isotope's tabulated quadrupole moment Q (Stone, IAEA, INDC(NDS)-0833, 2021). A site's number counts its element's sites in the structure's order.", "The gradients are those of the magnetic state, whose order, uneven filling of the orbitals or slight distortion can give a site a gradient or an asymmetry that the structure's symmetry forbids. Where it makes a site's atoms differ, the largest is given. An NQR line leaves out the hyperfine field of that order, which would split it.", "The remaining notes are on the crystal's structure and ground state.", "In our tests on ten oxides and oxychlorides of divalent Cu, the gap in r²SCAN with a U missed measured ones by 0.4 eV on average, and was from 1.0 too narrow to 0.4 too wide.", "r²SCAN+U can choose the wrong magnetic order, or give one to a crystal that really has none."], "caution": "Some of these results are doubtful; see the notes after them.", "structure": {"cell": {"a": 3.974, "b": 3.771, "c": 16.493}, "sites": [["Ba", "2a", 0, 0, 0], ["Sr", "2b", 0.5, 0, 0.3329], ["Cu", "2a", 0, 0, 0.7291], ["Cu", "2b", 0.5, 0, 0.6072], ["O", "2a", 0, 0, 0.6152], ["O", "2a", 0, 0, 0.8433], ["O", "2b", 0.5, 0, 0.489], ["O", "2b", 0.5, 0, 0.7234]], "relaxed_in": "r²SCAN+U (U = 3 eV on Cu)", "starting_structure": "a calculated one from the Open Quantum Materials Database"}, "values": {"sites": {"Ba": {"Vzz_1e21_V_per_m2": -6.25, "asymmetry": 0.79, "isotope": "137Ba", "quadrupole_coupling_size_MHz": 35.7, "highest_NQR_line_MHz": 19.6}, "Sr": {"Vzz_1e21_V_per_m2": 3.62, "asymmetry": 0.53, "isotope": "87Sr", "quadrupole_coupling_size_MHz": 26.7, "highest_NQR_line_MHz": 4.35}, "Cu1": {"Vzz_1e21_V_per_m2": 4.27, "asymmetry": 0.08, "Vzz_axis": "along a (towards a neighbouring O)", "isotope": "63Cu", "quadrupole_coupling_size_MHz": 22.7, "highest_NQR_line_MHz": 11.4}, "Cu2": {"Vzz_1e21_V_per_m2": 3.66, "asymmetry": 0.54, "Vzz_axis": "along a (towards a neighbouring O)", "isotope": "63Cu", "quadrupole_coupling_size_MHz": 19.5, "highest_NQR_line_MHz": 10.2}, "O1": {"Vzz_1e21_V_per_m2": 8.09, "asymmetry": 0.86, "isotope": "17O", "quadrupole_coupling_size_MHz": 5.01, "highest_NQR_line_MHz": 1.36}, "O2": {"Vzz_1e21_V_per_m2": 4.52, "asymmetry": 0.63, "isotope": "17O", "quadrupole_coupling_size_MHz": 2.8, "highest_NQR_line_MHz": 0.786}, "O3": {"Vzz_1e21_V_per_m2": 7.76, "asymmetry": 0.29, "isotope": "17O", "quadrupole_coupling_size_MHz": 4.81, "highest_NQR_line_MHz": 1.42}, "O4": {"Vzz_1e21_V_per_m2": 6.93, "asymmetry": 0.9, "isotope": "17O", "quadrupole_coupling_size_MHz": 4.29, "highest_NQR_line_MHz": 1.15}}}, "ground_state": {"method": "r²SCAN+U", "program": "dft", "energy_above_hull_meV_per_atom": 21, "magnetic_order": "antiferromagnetic"}, "notes_on_the_results": {"notes": ["By Löwdin's projections, Cu1's d orbitals hold 9.34 electrons, and dxy + dx²−y² − (dxz + dyz)/2 − dz² is +0.20, with z along the axis of Vzz; Cu2's d orbitals hold 9.35 electrons, and dxy + dx²−y² − (dxz + dyz)/2 − dz² is +0.22, with z along the axis of Vzz. These counts move charge from anions to cations, so they compare only between sites with like neighbours, and to about 0.03 electron. A positive imbalance makes Vzz more positive, but uneven p orbitals, which aren't counted, often outweigh it.", "Where the asymmetry is near 1, Vzz's sign and axis say little.", "The remaining notes are on the crystal's structure and ground state.", "The electrons with a U may settle in several states, and this is the lowest that a search found in this cell."]}, "run_times": {"this_property": ["r²SCAN+U single point with electric field gradients (16 atoms, 196 k-points, spin-polarised): 47 s on 16 vCPUs (AMD EPYC).", "r²SCAN+U single point (16 atoms, 196 k-points, spin-polarised): 55 s on 16 vCPUs (AMD EPYC).", "Together these used 27 vCPU-minutes."]}}